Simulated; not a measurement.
{"formula": "Ti3Ta", "space_group": "Imm2", "property": "electric field gradients and quadrupole couplings", "method": {"name": "r²SCAN", "program": "dft", "known_error": "In our tests on 74 crystals, none a known magnet or with a U, 83 quadrupole couplings lay typically 10% from the measured ones, but small ones can be far off, and in four salts with nearly degenerate d orbitals Fe's Mössbauer splittings were mostly 1.6 to 3 times too large."}, "notes": ["The gradients are for atoms at rest. Vzz is the tensor's principal value of largest size. A coupling is the size of eQVzz/h, for the isotope's tabulated quadrupole moment Q (Stone, IAEA, INDC(NDS)-0833, 2021). A site's number counts its element's sites in the structure's order.", "Spin–orbit coupling is left out, which can move the gradients at and beside Ta. In our tests it moved some heavy elements' by next to nothing, and Bi's in Bi₂Se₃ by over half.", "The gradients are those of the magnetic state, whose order, uneven filling of the orbitals or slight distortion can give a site a gradient or an asymmetry that the structure's symmetry forbids. Where it makes a site's atoms differ, the largest is given. An NQR line leaves out the hyperfine field of that order, which would split it."], "caution": "Some of these results are doubtful; see the notes after them.", "values": {"sites": {"Ti1": {"Vzz_1e21_V_per_m2": -2.64, "asymmetry": 0.46, "Vzz_axis": "along c", "isotope": "49Ti", "quadrupole_coupling_size_MHz": 15.7, "highest_NQR_line_MHz": 3.3}, "Ti2": {"Vzz_1e21_V_per_m2": -1.55, "asymmetry": 0.63, "Vzz_axis": "at 38° to its shortest bond (to Ta)", "isotope": "49Ti", "quadrupole_coupling_size_MHz": 9.26, "highest_NQR_line_MHz": 1.9}, "Ta": {"Vzz_1e21_V_per_m2": 12.8, "asymmetry": 0.14, "isotope": "181Ta", "quadrupole_coupling_size_MHz": 981, "highest_NQR_line_MHz": 210}}}, "structure": {"cell": {"a": 2.787, "b": 9.458, "c": 5.329}, "sites": [["Ti", "2a", 0, 0, 0], ["Ti", "4d", 0, 0.2499, 0.2754], ["Ta", "2b", 0, 0.5, 0.0085]], "relaxed_in": "r²SCAN", "starting_structure": "a calculated one from the Alexandria database"}, "ground_state": {"method": "r²SCAN", "program": "dft", "energy_above_hull_meV_per_atom": 77, "magnetic_order": "antiferromagnetic", "kind_of_order_is_decided_in_this_method": false}, "notes_on_the_results": {"notes": ["At Ta, a coarser mesh of k-points may change the gradient by up to a quarter, or by 0.04 × 10²¹ V/m² where it is small.", "The remaining notes are on the crystal's structure and ground state.", "The magnetic order is undecided, since the lowest states are too close to rank with confidence. DFT often gives a metal weak moments that the real one lacks, so this one's may not be real."]}, "run_times": {"this_property": ["r²SCAN single point with electric field gradients, 2 runs (8 atoms, spin-polarised): 54 s (1,350 k-points) and 79 s (2,772 k-points) on 16 vCPUs (AMD EPYC)."]}}